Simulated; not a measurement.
{"formula": "C15H18N2O4S", "space_group": "P-1", "property": "orbital make-up of the electronic states", "method": {"name": "r²SCAN+rVV10, with Löwdin's projections of the states", "program": "our DFT code", "known_error": "In our tests on 61 crystals, our DFT code and VASP agreed within 0.05 eV on a centre and 1 point on a share nine times in ten, but another choice of orbitals often changes a share by 10 to 60% of itself, and typically moves a centre by 0.1 eV, or by 0.3 for an early metal's d and 0.7 for a metal's p."}, "notes": ["Our DFT code projects the states on free atoms' orbitals, made orthogonal by Löwdin's method, and our own script averages over energy, so counts and shares are approximate.", "A shell's centre is the mean energy of the middle 80% of its filled states, over all its element's atoms, and its marks are the means around their 10% and 90% points. Its count includes its share of the bonds, so a formally empty shell has one too.", "What a shell has below the lowest energy that is counted, as in the 2s bands of N, O and F, is left out, so its count can be short.", "Energies are from the valence-band top, and states are counted down to −12 eV. A shell may have gaps between its marks, so its centre is a mean and needn't be a level. Weight in a distant band can pull a mark far out, and the centre too.", "The shares of the highest filled and the lowest empty state are means over any states that are degenerate with them. Those within 0.3 eV can differ, since a flatter band nearby can outweigh that state.", "The rest of the states lies in shells that aren't named, such as most elements' outer s, or in no orbital, as between the atoms.", "The remaining notes are on the crystal's structure and ground state.", "In a crystal of molecules, the gap in r²SCAN+rVV10 was typically 35 to 45% narrower than by G₀W₀ in our tests."], "values": {"filled_shells": {"C 2p": {"electrons_per_atom": 2.8, "centre_eV": -4.82, "lower_mark_eV": -9.0, "upper_mark_eV": -1.2}, "H 1s": {"electrons_per_atom": 0.7, "centre_eV": -5.5, "lower_mark_eV": -9.3, "upper_mark_eV": -2.6}, "O 2p": {"electrons_per_atom": 4.7, "centre_eV": -3.31, "lower_mark_eV": -6.7, "upper_mark_eV": -0.7}, "N 2p": {"electrons_per_atom": 3.6, "centre_eV": -4.85, "lower_mark_eV": -9.9, "upper_mark_eV": -0.4}, "S 3p": {"electrons_per_atom": 1.4, "centre_eV": -6.68, "lower_mark_eV": -8.4, "upper_mark_eV": -4.4}}, "shares_within_0.3_eV_of_the_valence_band_top_percent": {"C 2p": 56, "N 2p": 22, "O 2p": 18, "H 1s": 2, "the rest": 2}, "shares_within_0.3_eV_of_the_conduction_band_bottom_percent": {"C 2p": 75, "O 2p": 19, "H 1s": 1, "N 2p": 1, "the rest": 4}, "shares_of_the_highest_filled_state_percent": {"C 2p": 62, "N 2p": 22, "O 2p": 12, "H 1s": 1, "the rest": 1}, "shares_of_the_lowest_empty_state_percent": {"C 2p": 74, "O 2p": 20, "H 1s": 1, "N 2p": 1, "the rest": 4}}, "structure": {"cell": {"a": 8.088, "b": 9.72, "c": 10.288, "alpha": 94.61, "beta": 108.71, "gamma": 107.03}, "sites": [["C", "2i", 0.0085, 0.1233, 0.1744], ["C", "2i", 0.0159, 0.0864, 0.7094], ["C", "2i", 0.1787, 0.99, 0.9056], ["C", "2i", 0.1898, 0.1243, 0.839], ["C", "2i", 0.2273, 0.6383, 0.1483], ["C", "2i", 0.2291, 0.6288, 0.7217], ["C", "2i", 0.2375, 0.642, 0.859], ["C", "2i", 0.2464, 0.5062, 0.6553], ["C", "2i", 0.253, 0.6158, 0.2955], ["C", "2i", 0.2546, 0.5287, 0.932], ["C", "2i", 0.2612, 0.3994, 0.8628], ["C", "2i", 0.2622, 0.393, 0.7265], ["C", "2i", 0.2687, 0.2721, 0.9303], ["C", "2i", 0.3162, 0.0357, 0.8362], ["C", "2i", 0.4164, 0.0934, 0.3216], ["H", "2i", -0.0091, 0.7648, 0.8057], ["H", "2i", 0.0413, 0.1112, 0.6148], ["H", "2i", 0.0736, 0.8558, 0.27], ["H", "2i", 0.1013, 0.1224, 0.1171], ["H", "2i", 0.1209, 0.5982, 0.3103], ["H", "2i", 0.2304, 1.004, 0.0183], ["H", "2i", 0.3533, 0.7168, 0.3662], ["H", "2i", 0.2115, 0.7173, 0.6669], ["H", "2i", 0.2339, 0.7401, 0.9127], ["H", "2i", 0.2493, 0.4981, 0.5505], ["H", "2i", 0.2795, 0.2983, 0.6768], ["H", "2i", 0.2905, 0.977, 0.7339], ["H", "2i", 0.3039, 0.4589, 0.1165], ["H", "2i", 0.3021, 0.525, 0.3222], ["H", "2i", 0.3566, 0.9751, 0.2829], ["H", "2i", 0.4189, 0.1538, 0.237], ["H", "2i", 0.4607, 0.0864, 0.9035], ["H", "2i", 0.4446, 0.8807, 0.6012], ["O", "2i", 0.1772, 0.739, 0.1044], ["O", "2i", 0.3077, 0.0868, 0.534], ["O", "2i", 0.3304, 0.3061, 0.4226], ["O", "2i", 0.3356, 0.2851, 0.0583], ["N", "2i", 0.0672, 0.0747, 0.3091], ["N", "2i", 0.2649, 0.5389, 0.0704], ["S", "2i", 0.2849, 0.1498, 0.4097]], "relaxed_in": "r²SCAN+rVV10", "starting_structure": "a measured one from the Crystallography Open Database"}, "ground_state": {"method": "r²SCAN+rVV10", "program": "our DFT code", "energy_above_hull_meV_per_atom": 214, "magnetic_order": "none"}, "notes_on_the_results": {"notes": ["The remaining notes are on the crystal's structure and ground state.", "Its volume ends 7% smaller than in the measured structure from which it began. The calculation leaves out thermal and zero-point expansion."]}, "run_times": {"this_property": ["Our DFT code, r²SCAN+rVV10 single point with density of states (80 atoms, 36 k-points, 288-point k-mesh for the density of states): 5.9 min on 16 vCPUs (Intel Xeon)."]}}